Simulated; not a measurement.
{"formula": "CsNF6", "space_group": "R-3m", "property": "orbital make-up of the electronic states", "method": {"name": "r²SCAN, with Löwdin's projections of the states", "program": "our DFT code", "known_error": "In our tests on 61 crystals, our DFT code and VASP agreed within 0.05 eV on a centre and 1 point on a share nine times in ten, but another choice of orbitals often changes a share by 10 to 60% of itself, and typically moves a centre by 0.1 eV, or by 0.3 for an early metal's d and 0.7 for a metal's p."}, "notes": ["Our DFT code projects the states on free atoms' orbitals, made orthogonal by Löwdin's method, and our own script averages over energy, so counts and shares are approximate.", "A shell's centre is the mean energy of the middle 80% of its filled states, over all its element's atoms, and its marks are the means around their 10% and 90% points. Its count includes its share of the bonds, so a formally empty shell has one too.", "What a shell has below the lowest energy that is counted, as in the 2s bands of N, O and F, is left out, so its count can be short.", "Energies are from the valence-band top, and states are counted down to −12 eV, or −17 for Cs 5p. A shell may have gaps between its marks, so its centre is a mean and needn't be a level. Weight in a distant band can pull a mark far out, and the centre too.", "The shares of the highest filled and the lowest empty state are means over any states that are degenerate with them. Those within 0.3 eV can differ, since a flatter band nearby can outweigh that state.", "The rest of the states lies in shells that aren't named, such as most elements' outer s, or in no orbital, as between the atoms. Most metals' empty p shells aren't projected on, so their neighbours' counts and shares take in part of that weight.", "The empty d shell of Cs isn't projected on, so the other atoms' shares take in part of that weight.", "These states are calculated without spin–orbit coupling, which would split Cs 5p.", "The remaining notes are on the crystal's structure and ground state.", "The gap of a halide in r²SCAN is typically 25 to 35% too narrow, by our tests."], "structure": {"cell": {"a": 5.691, "c": 13.694}, "sites": [["Cs", "3a", 0, 0, 0], ["N", "3b", 0, 0, 0.5], ["F", "18h", 0.1297, 0.8703, 0.4342]], "relaxed_in": "r²SCAN", "starting_structure": "a calculated one, made by putting other elements into a structure from the Materials Project or the Crystallography Open Database and relaxing it with the learned potential PET-OMat"}, "values": {"filled_shells": {"Cs 5p": {"electrons_per_atom": 6.0, "centre_eV": -3.75, "lower_mark_eV": -4.1, "upper_mark_eV": -2.3}, "N 2p": {"electrons_per_atom": 2.0, "centre_eV": -6.95, "lower_mark_eV": -7.0, "upper_mark_eV": -6.8}, "F 2p": {"electrons_per_atom": 5.2, "centre_eV": -1.69, "lower_mark_eV": -5.5, "upper_mark_eV": -0.2}}, "shares_within_0.3_eV_of_the_valence_band_top_percent": {"F 2p": 100}, "shares_within_0.3_eV_of_the_conduction_band_bottom_percent": {"F 2p": 66, "the rest": 34}, "shares_of_the_highest_filled_state_percent": {"F 2p": 99, "the rest": 1}, "shares_of_the_lowest_empty_state_percent": {"F 2p": 64, "the rest": 36}}, "ground_state": {"method": "r²SCAN", "program": "our DFT code", "energy_above_hull_meV_per_atom": 235, "magnetic_order": "none"}, "notes_on_the_results": {"notes": ["The highest energy at which Cs 5p holds most of the states is −3.67 eV, and the next band begins 0.50 eV above that."]}, "run_times": {"this_property": ["Our DFT code, r²SCAN single point with density of states (8 atoms, 6×6×6 k-mesh, 12×12×12 k-mesh for the density of states): 7 s on 16 vCPUs (AMD EPYC)."]}}